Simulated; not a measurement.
{"formula": "Ag4ZrSe4", "space_group": "I-42m", "property": "large polarons", "method": {"name": "r²SCAN+rVV10, by Fröhlich's model and Feynman's solution of it, from the band masses, the Born charges and the vibrations at Γ, with the response to a field in r²SCAN", "program": "dft", "known_error": "In our tests on six simple semiconductors and halides, the electrons' coupling lay within 20% of the value that follows from measurements in five (listed by Devreese, arXiv:cond-mat/0004497) and was half of it in CuCl (whose measured phonon we took from memory), and holes, edges of d or f bands and compounds of Pb, Bi or Po weren't tested."}, "notes": ["Spin–orbit coupling is left out. Where an edge is made of the levels of Se, other than s levels, it can change that carrier's mass severalfold, and the other values change with the mass.", "Masses are in electron masses, at the polar phonons' energy from each band edge, and α is the Fröhlich coupling. The model leaves out short-range forces, which can trap a carrier whatever its α.", "Here k is in the reciprocal vectors of the cell that is given.", "The remaining notes are on the crystal's structure and ground state.", "r²SCAN+rVV10 puts Cu's and Ag's filled d levels too high, so such a compound's gap is typically 0.6 to 1.1 eV too narrow, and can close."], "caution": "Some of these results are doubtful; see the notes after them.", "structure": {"cell": {"a": 6.235, "c": 11.824}, "sites": [["Ag", "4c", 0, 0.5, 0], ["Ag", "4e", 0, 0, 0.2642], ["Zr", "2a", 0, 0, 0], ["Se", "8i", 0.2375, 0.2375, 0.1251]], "relaxed_in": "r²SCAN+rVV10", "starting_structure": "a calculated one from the Alexandria database"}, "values": {"electron_frohlich_coupling": null, "electron_polaron_binding_meV": null, "electron_polaron_mass_m_e": null, "hole_frohlich_coupling": null, "hole_polaron_binding_meV": null, "hole_polaron_mass_m_e": null, "mean_longitudinal_polar_phonon_meV": null}, "ground_state": {"method": "r²SCAN+rVV10", "program": "dft", "energy_above_hull_meV_per_atom": 80, "magnetic_order": "none"}, "notes_on_the_results": {"notes": ["A polar vibration is so soft that the coupling depends on small errors in the forces. The lowest polar one lies at 19 cm⁻¹, and its kinetic energy is 73% Ag and 27% Se. Adding (2.5 meV)² to the square of each vibration's energy changes the coupling by more than our limit of 8%.", "ε∞ is 6.95 and ε₀ is 8.59, and 1/ε∞ − 1/ε₀, as a mean over directions, is 0.0275. The longitudinal polar modes that screen most lie between 2 and 35 meV. One mean stands for them only roughly. Of all this, only ε∞ counts as a value.", "Electrons, at Γ: the conductivity mass is 0.33, and α uses ⟨√m⟩² = 0.33. Summed over the polar modes, α is 0.53, and with a mean phonon of 15 meV the length √(ħ/2mω) is 27.5 Å. The polaron is bound by 8.0 meV, and its mass is 0.36. None of these numbers for the electrons counts as a value, since they rest on that soft vibration.", "Holes, at a point near k = (0.45, 0.45, 0): the conductivity mass is 1.2, and α uses ⟨√m⟩² = 1.4. Summed over the polar modes, α is 1.04, and with a mean phonon of 15 meV the length √(ħ/2mω) is 13.4 Å. The polaron is bound by 16.4 meV, and its mass is 1.5. With the band's anisotropy, the coupling is taken to add to the polaron's mass as α = 1.24 would in a round band. By direction and band, the masses run from about 0.82 to 4.5 or more, so one mass stands for them only roughly. None of these numbers for the holes counts as a value, since they rest on that soft vibration.", "The lowest vibration at Γ, at 19 cm⁻¹, is too near zero to tell whether the crystal would distort.", "With so narrow a calculated gap, ε∞ and a light band's mass can be far off, and the polarons' values with them."]}, "run_times": {"this_property": ["r²SCAN+rVV10 finite-difference Γ-point phonons with their ground state (9 atoms, 75 k-points): 1.8 min on 4 vCPUs (AMD EPYC 9R45).", "r²SCAN DFPT permittivity and Born charges with their ground state (9 atoms, 75 k-points, further k-points of its own for the field's response): 68 s on 4 vCPUs (Intel Xeon Platinum 8488C).", "r²SCAN+rVV10 single point with band energies, 3 runs (9 atoms, 36 k-points): from 6 s (bands at 1 k-point) to 15 s (bands at 49 k-points) on 4 vCPUs (Intel Xeon), summing to 27 s.", "r²SCAN+rVV10 single point with band energies (9 atoms, 36 k-points, bands at 92 k-points): 16 s on 16 vCPUs (Intel Xeon).", "Together these used 18 vCPU-minutes."]}}